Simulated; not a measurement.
{"title": "SiH₄(g) → SiH₃* + H*, at two neighbouring top atoms (bare C and bare C) on otherwise H-covered 4H-SiC(000-1)", "sort": "dissociative adsorption", "process": "epitaxy on 4H-SiC from the vapour, or its doping, pretreatment or contamination", "equation": "SiH₄(g) → SiH₃* + H*", "surface": "H-covered 4H-SiC(000-1): the face that ends in C. Each dangling bond bears H, except at the reacting site. The site is two neighbouring top atoms (C and C), which are bare. What it costs to uncover a site isn't counted. In the equation, * marks a group on the surface.", "molecules": ["silane"], "series": [{"series": "dissociative adsorption, as the face changes (reaction: SiH₄(g) → SiH₃* + H*; crystal: 4H-SiC; cover of the other sites: H)", "what_changes": "the face", "here": "(000-1), at two neighbouring top atoms (bare C and bare C)"}, {"series": "dissociative adsorption, as the reaction changes (crystal: 4H-SiC; face: (000-1); cover of the other sites: H; at two neighbouring top atoms (bare C and bare C))", "what_changes": "the reaction", "here": "SiH₄(g) → SiH₃* + H*"}], "method": {"slab": "The slab has 8 atomic layers, and was built at the bulk's r²SCAN+rVV10 lattice constants. Its lowest two layers are held, as is the underside's ending of H. The top's reconstruction and cover were chosen, and weren't tested against others. For this record DFT relaxed all but the 36 held atoms of the slab's 118 (Si₄₈C₄₈H₂₂), in a periodic cell of 10.65 by 10.65 Å at 120° (0.98 nm²) that is 27.5 Å high.", "dft": "Plane-wave PAW DFT in our DFT code, with a cutoff of 510 eV (around which the plane waves fade out), a 2×2 mesh of k-points shifted from Γ by 0.5 and 0.5 of a step, Gaussian smearing of 0.02 eV and a dipole correction. Each gas is one molecule in a box, at the same cutoff. Structures were converged on r²SCAN+rVV10's own forces, to 0.03 eV/Å unless a doubt says otherwise, by our optimiser, in which a learned potential only chooses the next point. Each energy is then a single point with a search for lower electronic states, magnetic ones included. The values in HSE06-D3(BJ), rev-vdW-DF2 and RPBE are such single points on r²SCAN+rVV10's structures, and not those methods' own minima or saddles. RPBE has no dispersion term, so can put a state that dispersion binds, as it does a large adsorbed molecule, far too high.", "search": "Paths were searched with the potential PET-MAD (PET-MAD-S 1.6, learned from r²SCAN without spin), with D3(BJ) added. From 2 choices of reacting atoms it relaxed 96 poses with the bonds half made, tried to climb from 2 of them to saddles, and drove the bonds from 10 other starts, and found 12 paths, repeats included. 2 of the lowest paths were then tried in DFT. The record gives one that runs downhill from the gas if there is one, and otherwise the lowest, preferring those without side reactions. Each saddle has a negative curvature in DFT, and was followed down on both sides. A lower path, or another reaction altogether, may exist. Any barrier between the gas and the path's start wasn't searched for in DFT.", "zero_point_terms": "They are harmonic, from the vibrations of 12 atoms at and around the reacting bonds, with all the others held. Each is for r²SCAN+rVV10's own states, and needn't suit a method whose value is between others."}, "known_errors": ["This sort of step missed our check against measurements. Against 3 measured activation energies of hydrides' and HCl's sticking on Si(001) and Ge(001), with zero-point terms added and the lowest of our mechanisms for each, r²SCAN+rVV10 was off by 0.33 eV on average (98% of their mean size), and too low in each. On the same structures the error was 0.26 eV (77%) in HSE06-D3(BJ), 0.21 eV (62%) in rev-vdW-DF2, 0.19 eV (57%) in RPBE. An apparent activation energy of sticking is only a rough measure of the saddle's energy from the gas.", "In 94 random steps of this kind, a second search with two to four times the tries found a path more than 0.1 eV lower, or one with no barrier, in 6, where barriers averaged 1.0 eV. Six slower ones hadn't ended, and neither search can find a mechanism that wasn't among its routes.", "On our structures, mostly of non-metals, VASP's single points repeated 133 of r²SCAN+rVV10's barriers to 0.008 eV on average (1% of their mean size), and 159 reaction energies to 0.012 eV (1%). A finer k-mesh moved such values by under 0.01 eV on average (under 1%), and by 0.17 eV at most.", "Energies are electronic ones, extrapolated to no smearing, with no zero-point, thermal or entropy terms and no spin–orbit coupling. They hold for this slab and coverage, and the slab's size wasn't varied for this case."], "doubts": ["Some of these results are doubtful; see the notes after them."], "reacting_bonds": {"site_and_mechanism": "SiH₃ goes to a surface C atom and H to the other", "bonds_to_form": ["Si119–C6", "H120–C1"], "bonds_to_break": ["Si119–H120"]}, "outcome": "One saddle was found on the path.", "values": [{"quantity": "barrier", "definition": "The energy of the saddle less that of the path's start.", "eV": {"r²SCAN+rVV10": 0.27, "HSE06-D3(BJ)": 0.26, "rev-vdW-DF2": 0.05, "RPBE": 0.32}, "agreement": "The slab's 3 methods with dispersion span 0.22 eV, or 81% of r²SCAN+rVV10's value.", "zero_point_term_to_add_eV": {"r²SCAN+rVV10": -0.05}}, {"quantity": "saddle's energy from the gas", "definition": "The energy of the saddle less that of the reactants apart. It's negative where the saddle lies below the gas's level.", "eV": {"r²SCAN+rVV10": 0.01, "HSE06-D3(BJ)": -0.12, "rev-vdW-DF2": -0.21, "RPBE": 0.46}, "agreement": "The slab's 3 methods with dispersion lie on both sides of zero, and span 0.22 eV.", "zero_point_term_to_add_eV": {"r²SCAN+rVV10": -0.02}}, {"quantity": "reverse barrier", "definition": "The energy of the saddle less that of the path's end.", "eV": {"r²SCAN+rVV10": 4.33, "HSE06-D3(BJ)": 4.58, "rev-vdW-DF2": 4.16, "RPBE": 4.11}, "agreement": "The slab's 3 methods with dispersion span 0.42 eV, or 10% of r²SCAN+rVV10's value.", "zero_point_term_to_add_eV": {"r²SCAN+rVV10": -0.19}}, {"quantity": "largest rise", "definition": "Each method's own largest rise from one state to a later one, between the reactants and the products, among the states that it calculated. In r²SCAN+rVV10 it's from the path's start to the saddle.", "eV": {"r²SCAN+rVV10": 0.27, "HSE06-D3(BJ)": 0.26, "rev-vdW-DF2": 0.05, "RPBE": 0.46}, "agreement": "The slab's 3 methods with dispersion span 0.22 eV, or 81% of r²SCAN+rVV10's value.", "zero_point_term_to_add_eV": {"r²SCAN+rVV10": -0.05}}, {"quantity": "adsorption energy", "definition": "The energy of the path's start less that of the reactants apart. It's negative where the gas binds, before it reacts. Only places near the reacting sites were searched.", "eV": {"r²SCAN+rVV10": -0.26, "HSE06-D3(BJ)": -0.37, "rev-vdW-DF2": -0.26, "RPBE": 0.14}, "agreement": "The slab's 3 methods with dispersion agree on the sign, and span 0.11 eV, or 42% of r²SCAN+rVV10's value. RPBE, without dispersion, has the opposite sign to r²SCAN+rVV10.", "zero_point_term_to_add_eV": {"r²SCAN+rVV10": 0.03}}, {"quantity": "reaction energy", "definition": "The energy of the path's end less that of the reactants apart. It's negative where the step releases energy. The product is the minimum in which this path ends, and may not be the lowest.", "eV": {"r²SCAN+rVV10": -4.32, "HSE06-D3(BJ)": -4.7, "rev-vdW-DF2": -4.37, "RPBE": -3.65}, "agreement": "The slab's 3 methods with dispersion agree on the sign, and span 0.38 eV, or 9% of r²SCAN+rVV10's value. RPBE, without dispersion, has the same sign as r²SCAN+rVV10.", "zero_point_term_to_add_eV": {"r²SCAN+rVV10": 0.18}}], "rate_constants": {"about": "log₁₀ of rates in s⁻¹ over one saddle at one site, by harmonic transition-state theory. Each takes its method's energies, and r²SCAN+rVV10's quantum vibrations of the atoms that the zero-point terms cover, with those under 50 cm⁻¹ raised to that. The spread is that of the methods with dispersion. It isn't the whole error, since tunnelling, other paths, anharmonic motion and the other atoms' entropy are left out. None is given where a barrier is too low for the theory, or from a molecule that the method binds by under 3kT. They haven't been checked against measurements, and aren't rates of growth or etching.", "tables": [{"of": "From the gas over the saddle. It's for a free site and an ideal gas at 1 Torr, and holds while adsorbed molecules mostly desorb again. None is given where they would mostly fill the site.", "rates": [{"celsius": 1100, "log10_per_second": {"r²SCAN+rVV10": 3.3, "HSE06-D3(BJ)": 3.8, "rev-vdW-DF2": 4.2, "RPBE": 1.7}, "spread_in_decades": 0.9}, {"celsius": 1350, "log10_per_second": {"r²SCAN+rVV10": 3.5, "HSE06-D3(BJ)": 3.9, "rev-vdW-DF2": 4.2, "RPBE": 2.1}, "spread_in_decades": 0.7}, {"celsius": 1600, "log10_per_second": {"r²SCAN+rVV10": 3.6, "HSE06-D3(BJ)": 3.9, "rev-vdW-DF2": 4.2, "RPBE": 2.4}, "spread_in_decades": 0.6}]}, {"of": "Backwards from the path's end over the saddle.", "rates": [{"celsius": 1100, "log10_per_second": {"r²SCAN+rVV10": -1.5, "HSE06-D3(BJ)": -2.4, "rev-vdW-DF2": -0.8, "RPBE": -0.7}, "spread_in_decades": 1.6}, {"celsius": 1350, "log10_per_second": {"r²SCAN+rVV10": 0.9, "HSE06-D3(BJ)": 0.2, "rev-vdW-DF2": 1.5, "RPBE": 1.6}, "spread_in_decades": 1.3}, {"celsius": 1600, "log10_per_second": {"r²SCAN+rVV10": 2.7, "HSE06-D3(BJ)": 2.0, "rev-vdW-DF2": 3.2, "RPBE": 3.3}, "spread_in_decades": 1.2}]}]}, "states": {"about": "All of these are r²SCAN+rVV10's, unless a key names another method. An atom's number is its place in the cell, and a bonded neighbour is any atom within about 1.3 times the sum of the covalent radii, which at a saddle can be a mere contact. Energies count from the surface before the step, with any arriving gas far away. An imaginary wavenumber is from DFT's curvature along a direction that the optimiser's model gave, so its size is a lower limit. Stiff vibrations are the harmonic ones above 1300 cm⁻¹, of the atoms around the reacting bonds alone. Atoms' moments are Hirshfeld's. A slab's gap and edges are those of the whole thin slab at its k-points, surface states and underside included, so they aren't the material's own. Those points omit Γ, so they can overstate even the slab's gap, and serve only to compare states. Where a molecule has no bound empty level, its LUMO is a state of its box. The dipole is the whole cell's, and is positive where its positive end is on top.", "in_order": [{"state": "the surface before the step", "is": "a minimum", "bonded_neighbours_Å": {"C1": "Si16 1.84, Si23 1.84, Si13 1.84", "C6": "Si16 1.84, Si20 1.84, Si17 1.84"}, "bader_charges_e": {"C1": -2.32, "C6": -2.32}, "moments_muB": {"cell": 2.0, "C1": 0.59, "C6": 0.59, "Si16": 0.11}, "gap_eV": {"r²SCAN+rVV10": 1.25, "HSE06-D3(BJ)": 1.88}, "band_edges_from_the_vacuum_eV": {"r²SCAN+rVV10": {"highest_filled": -4.38, "lowest_empty": -3.13}, "HSE06-D3(BJ)": {"highest_filled": -4.73, "lowest_empty": -2.85}}, "dipole_e_Å": 1.0}, {"state": "the arriving gas", "is": "a molecule of SiH₄", "lengths_Å": {"Si119–H120": 1.48}, "stiff_vibrations_per_cm": [2237, 2242, 2243, 2244], "bonded_neighbours_Å": {"Si119": "H122 1.48, H121 1.48, H120 1.48, H123 1.48", "H120": "Si119 1.48"}, "bader_charges_e": {"Si119": 2.77, "H120": -0.69}, "homo_lumo_gap_eV": {"r²SCAN+rVV10": 8.81, "HSE06-D3(BJ)": 9.0}}, {"state": "the path's start", "is": "a minimum", "energy_eV": -0.26, "lengths_Å": {"Si119–C6": 3.28, "H120–C1": 2.91, "Si119–H120": 1.48}, "stiff_vibrations_per_cm": [2205, 2225, 2234, 2235], "bonded_neighbours_Å": {"C1": "Si16 1.84, Si23 1.84, Si13 1.84", "C6": "Si16 1.84, Si20 1.84, Si17 1.84", "Si119": "H120 1.48, H123 1.48, H122 1.48, H121 1.49", "H120": "Si119 1.48"}, "bader_charges_e": {"C1": -2.31, "C6": -2.32, "Si119": 2.76, "H120": -0.69, "sum over the atoms from the gas": -0.01}, "moments_muB": {"cell": 2.0, "C1": 0.59, "C6": 0.56}, "gap_eV": {"r²SCAN+rVV10": 1.23, "HSE06-D3(BJ)": 1.87}, "dipole_e_Å": 0.93}, {"state": "the saddle", "is": "a saddle", "energy_eV": 0.01, "lengths_Å": {"Si119–C6": 2.49, "H120–C1": 1.98, "Si119–H120": 1.56}, "angles_deg": {"H120–Si119–C6": 71, "Si119–H120–C1": 157}, "imaginary_wavenumber_per_cm": 442, "stiff_vibrations_per_cm": [1368, 2060, 2197, 2210], "bonded_neighbours_Å": {"C1": "Si16 1.84, Si13 1.85, Si23 1.85", "C6": "Si16 1.84, Si17 1.85, Si20 1.86", "Si119": "H122 1.48, H123 1.49, H121 1.51, H120 1.56", "H120": "Si119 1.56"}, "bader_charges_e": {"C1": -2.29, "C6": -2.38, "Si119": 2.63, "H120": -0.56, "sum over the atoms from the gas": 0.03}, "moments_muB": {"cell": 0.0, "C1": 0.45, "C6": -0.38}, "gap_eV": {"r²SCAN+rVV10": 0.96, "HSE06-D3(BJ)": 1.52}, "dipole_e_Å": 0.78}, {"state": "the path's end", "is": "a minimum", "energy_eV": -4.32, "lengths_Å": {"Si119–C6": 1.86, "H120–C1": 1.1, "Si119–H120": 3.21}, "stiff_vibrations_per_cm": [2187, 2188, 2199, 3016], "bonded_neighbours_Å": {"C1": "H120 1.10, Si23 1.87, Si13 1.87, Si16 1.87", "C6": "Si119 1.86, Si20 1.89, Si17 1.89, Si16 1.89", "Si119": "H121 1.49, H122 1.49, H123 1.49, C6 1.86", "H120": "C1 1.10"}, "bader_charges_e": {"C1": -2.2, "C6": -2.89, "Si119": 2.8, "H120": 0.01, "sum over the atoms from the gas": 0.7}, "gap_eV": {"r²SCAN+rVV10": 3.24, "HSE06-D3(BJ)": 3.81}, "dipole_e_Å": 0.91}]}, "structures": {"about": "Positions in Å of the reacting groups and the atoms that hold them, with the vacuum along +z. The slab is periodic in its plane, so two bonded atoms may be printed a cell apart. The minima and saddles are r²SCAN+rVV10's.", "the path's start": "C1 3.55 -0.01 15.49; C6 3.55 3.08 15.49; Si13 1.76 0.00 15.05; Si16 4.45 1.53 15.06; Si17 1.76 3.07 15.05; Si20 4.45 4.63 15.05; Si23 4.45 -1.55 15.05; Si119 3.53 2.65 18.75; H120 3.54 1.33 18.08; H121 3.53 2.45 20.22; H122 4.74 3.42 18.38; H123 2.31 3.41 18.38", "the saddle": "C1 3.55 0.01 15.50; C6 3.55 3.06 15.55; Si13 1.76 0.00 15.05; Si16 4.46 1.54 15.02; Si17 1.77 3.07 15.05; Si20 4.44 4.62 15.07; Si23 4.45 -1.55 15.07; Si119 3.52 2.46 17.97; H120 3.50 1.14 17.13; H121 3.48 1.77 19.31; H122 4.77 3.26 18.05; H123 2.31 3.32 18.03", "the path's end": "C1 3.55 -0.01 15.63; C6 3.55 3.07 15.71; Si13 1.77 0.00 15.04; Si16 4.44 1.54 15.06; Si17 1.77 3.08 15.06; Si20 4.44 4.61 15.06; Si23 4.44 -1.54 15.04; Si119 3.55 3.07 17.57; H120 3.55 -0.03 16.73; H121 3.47 1.70 18.14; H122 4.78 3.69 18.14; H123 2.40 3.83 18.14"}, "notes_on_the_results": {"doubts": ["The total spin changes between the path's start and the saddle. The crossing between the spin states wasn't calculated, and may lie higher or slow the step.", "The program warned of the electronic state or energy of the saddle (changed order)."]}, "run_times": ["relaxations with the learned potential PET-MAD and D3(BJ) (118 atoms): 44 s on 8 vCPUs (AMD EPYC).", "r²SCAN+rVV10 relaxation in our DFT code, with the learned potential PET-MAD choosing the steps, 7 runs (118 to 123 atoms): 51 to 223 s each on 16 vCPUs (AMD EPYC).", "r²SCAN+rVV10 single point in our DFT code, with a search for lower electronic states, 10 runs (118 to 123 atoms): 75 to 288 s each on 16 vCPUs (AMD EPYC).", "search for the step's paths with the learned potential PET-MAD and D3(BJ) (123 atoms): 767 s on 16 vCPUs (Intel Xeon).", "r²SCAN+rVV10 relaxation of a molecule in our DFT code, with the learned potential PET-MAD choosing the steps (5 atoms): 19 s on 8 vCPUs (AMD EPYC).", "r²SCAN+rVV10 single point of a molecule in our DFT code, with a search for lower electronic states (5 atoms): 20 s on 8 vCPUs (AMD EPYC).", "r²SCAN+rVV10 search for saddles and their ends in our DFT code, with the learned potential PET-MAD choosing the steps (123 atoms): 1,135 s on 16 vCPUs (AMD EPYC).", "rev-vdW-DF2 single point of a molecule in our DFT code, with a search for lower electronic states (5 atoms): 10 s on 8 vCPUs (AMD EPYC).", "RPBE single point of a molecule in our DFT code, with a search for lower electronic states (5 atoms): 6 s on 8 vCPUs (AMD EPYC).", "HSE06-D3(BJ) single point of a molecule in our DFT code, with a search for lower electronic states (5 atoms): 15 s on 8 vCPUs (AMD EPYC).", "rev-vdW-DF2 single point in our DFT code, with a search for lower electronic states (118 atoms): 95 s on 16 vCPUs (AMD EPYC).", "RPBE single point in our DFT code, with a search for lower electronic states (118 atoms): 70 s on 16 vCPUs (AMD EPYC).", "HSE06-D3(BJ) single point in our DFT code, with a search for lower electronic states (118 atoms): 18 s on one H100.", "rev-vdW-DF2 single points on 3 structures in our DFT code, with a search for lower electronic states (123 atoms): 261 s on 16 vCPUs (AMD EPYC).", "RPBE single points on 3 structures in our DFT code, with a search for lower electronic states (123 atoms): 332 s on 16 vCPUs (AMD EPYC).", "HSE06-D3(BJ) single points on 3 structures in our DFT code, with a search for lower electronic states (123 atoms): 44 s on one H200.", "r²SCAN+rVV10 force constants by finite differences in our DFT code, 4 runs (118 to 123 atoms): 511 to 906 s each on 16 vCPUs (AMD EPYC).", "r²SCAN+rVV10 force constants by finite differences in our DFT code (5 atoms): 48 s on 8 vCPUs (AMD EPYC)."]}